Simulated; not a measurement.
{"formula": "V2RhPd2", "space_group": "I4/mmm", "property": "magnetocrystalline anisotropy and orbital moments", "method": {"name": "r²SCAN with spin–orbit coupling, in the projected form, by second variation, summed by tetrahedra", "program": "dft", "known_error": "On 20 ferromagnetic metals in our tests, given their measured structures and orders, it had the measured easy direction for 16 and the anisotropy constant within a factor of two for 10, but another order can reverse its sign. r²SCAN has no unique form for spins that can tilt. On 60 random magnets with small cells, in the DFT code but with smearing, older PAW data and coarser k-meshes, the spin–orbit part in its multicollinear form, which we trust less, differed from the projected form's by a median of 21%, and had the other sign for 6. In the projected form, second variation came within 10% of self-consistent runs for 56 of the 58 of those that had both."}, "notes": ["In the calculated order, spins are opposed in all of the V–V pairs at 2.72 Å and in none at 3.60 Å. The real crystal's pattern can be another.", "The anisotropy is for 0 K, and includes the dipolar energy. We haven't tested the orbital moments against measurements."], "caution": "The crystal's structure or ground state is in some doubt; see the notes after the results.", "structure": {"cell": {"a": 2.722, "c": 18.93}, "sites": [["V", "4e", 0, 0, 0.405], ["Rh", "2a", 0, 0, 0], ["Pd", "4e", 0, 0, 0.1945]], "relaxed_in": "r²SCAN", "starting_structure": "a calculated one from the Alexandria database"}, "values": {"anisotropy_constant_MJ_per_m3": 0.33, "anisotropy_energy_meV_per_magnetic_atom": 0.072, "easy_axis": "c", "hard_axis": "[1 −1 0]", "direction_is_clear_of_the_k_point_error": true, "orbital_moments_μB": {"spins along c": {"V": -0.008}, "spins along [110]": {"V": -0.006}}}, "ground_state": {"method": "r²SCAN", "program": "dft", "energy_above_hull_meV_per_atom": 24, "magnetic_order": "antiferromagnetic"}, "notes_on_the_results": {"notes": ["Spin–orbit coupling is added to the collinear state by second variation. In r²SCAN the spin moments within atomic spheres are V ±0.92 μB.", "The easiest direction is c. Spins along [110] cost 0.072 meV per magnetic atom more, and along [1 −1 0], the hardest, 0.104. The barrier between the first two is K = 0.327 MJ/m³, to within about 0.013 from the k-points and how they are summed. The order has less symmetry than the crystal, and this is for the domain whose spins are reversed by the shortest step along [1 −1 1] and kept by that along [111].", "In meV per magnetic atom, the energy along [110] less that along c is made of +0.070 from spin–orbit coupling in second variation with smearing, −0.005 from removing the smearing and +0.006 from the dipolar fields between the atoms (without a sample's shape). Half the change in each element's spin–orbit energy is V +0.010, Rh +0.046, Pd +0.013. That splits what two elements cause together equally between them, and would add up to the first part if second order were exact.", "Orbital moments are means over a site's atoms, projected on orthogonalised (Löwdin) atomic orbitals, in second variation, and positive where parallel to the atom's spin.", "The dipolar part is summed over the spin density of the run without spin–orbit coupling. It leaves out each atom's field on itself, taking an atom to be all the points that lie nearest to it.", "In its projected form, r²SCAN sees the spin density only along the direction that is being tested, so a tilt of the spins away from that direction has no exchange field.", "The finest k-mesh has 2,240 points. The directions' energies are summed on it by tetrahedra, which have no smearing but converge more slowly with the k-mesh. The density, the spin and orbital moments and the elements' shares have a Gaussian smearing of 0.1 eV. The PAW data and the cutoff, of 495 eV, are the defaults of the DFT code.", "The remaining notes are on the crystal's structure and ground state.", "Only some starts reach its moments, and DFT often gives such a metal moments that the real one lacks, so this one's may not be real."]}, "run_times": {"this_property": ["r²SCAN single point (10 atoms, 280 k-points, spin-polarised): 22 s on 4 vCPUs (Intel Xeon).", "NumPy and SciPy, dipolar sum over the spin density: 3 s on 4 vCPUs (Intel Xeon).", "r²SCAN single point with force-theorem magnetic anisotropy, continued from the converged state (10 atoms, 280 k-points, 2,240-point k-mesh for the non-self-consistent bands, spin-polarised): 4.0 min on 4 vCPUs (Intel Xeon).", "Together these used 18 vCPU-minutes."]}}